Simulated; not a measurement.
{"formula": "CaS2O7", "space_group": "P-1", "property": "electronic permittivity and Born charges", "method": {"name": "HSE06 perturbation theory, with the ions held, on the structure from r²SCAN", "program": "dft", "known_error": "In our tests of HSE06 on 19 crystals without moments, the electronic permittivity was typically 2% from the measured one, and at worst 35% too low."}, "notes": ["The indices and the reflectance, at normal incidence, hold well below the gap and above the vibrations, and the polarisability is by Clausius and Mossotti's relation. A single permittivity is a mean over directions, and the single index and the reflectance follow from the mean electronic permittivity. The principal indices are listed lowest first, and the birefringence is their spread.", "Tensors have x along a and y in the plane of a and b, and a Born tensor is that of the atom at its site's listed position, with a row for each direction of the field. An element's sites are numbered in the structure's order.", "The structure's stability wasn't tested in HSE06.", "The remaining notes are on the crystal's structure and ground state.", "The gap in r²SCAN is typically 20 to 30% too narrow, by our tests."], "values": {"electronic_permittivity": 2.06, "refractive_index": 1.43, "principal_refractive_indices": [1.419, 1.438, 1.448], "birefringence": 0.028, "reflectance_below_the_gap": 0.032, "electronic_polarisability_Å3_per_formula_unit": 10.5, "electronic_permittivity_tensor": [[2.07, 0.02, -0.01], [0.02, 2.07, 0.03], [-0.01, 0.03, 2.04]], "born_charges_e": [{"site": "Ca1", "mean": 2.66, "tensor": [[2.68, 0.05, -0.27], [-0.2, 2.97, -0.05], [0.33, 0.07, 2.34]]}, {"site": "Ca2", "mean": 2.51, "tensor": [[2.94, -0.14, 0.01], [-0.17, 1.67, -0.03], [-0.41, -0.03, 2.92]]}, {"site": "S1", "mean": 3.45, "tensor": [[3.36, -0.1, 0.07], [0.4, 3.63, 0.11], [0, -0.42, 3.36]]}, {"site": "S2", "mean": 3.4, "tensor": [[3.44, 0.27, -0.05], [-0.02, 3.57, 0.29], [-0.16, 0.7, 3.17]]}, {"site": "O1", "mean": -1.39, "tensor": [[-0.83, -0.06, 0.05], [-0.05, -1.96, 0.85], [-0.01, 0.79, -1.37]]}, {"site": "O2", "mean": -1.31, "tensor": [[-1.75, 0.48, 0.29], [0.69, -1.25, -0.26], [0.33, -0.32, -0.94]]}, {"site": "O3", "mean": -1.28, "tensor": [[-1.49, -0.08, 0.58], [-0.04, -0.89, -0.03], [0.7, 0.12, -1.47]]}, {"site": "O4", "mean": -1.33, "tensor": [[-1.89, 0.47, -0.58], [0.23, -0.91, 0.14], [-0.58, 0.31, -1.18]]}, {"site": "O5", "mean": -1.47, "tensor": [[-0.93, -0.58, -0.18], [-0.57, -2.44, -0.4], [-0.18, -0.46, -1.03]]}, {"site": "O6", "mean": -1.29, "tensor": [[-1.13, 0.08, 0.56], [0.06, -0.92, -0.17], [0.56, -0.32, -1.81]]}, {"site": "O7", "mean": -1.37, "tensor": [[-1.59, -0.43, -0.6], [-0.51, -1.15, -0.49], [-0.6, -0.42, -1.36]]}]}, "structure": {"cell": {"a": 5.326, "b": 7.435, "c": 9.003, "alpha": 92.86, "beta": 96.16, "gamma": 107.71}, "sites": [["Ca", "1a", 0, 0, 0], ["Ca", "1h", 0.5, 0.5, 0.5], ["S", "2i", 0.0013, 0.3589, 0.7358], ["S", "2i", 0.3476, 0.7396, 0.8136], ["O", "2i", 0.0806, 0.7938, 0.1697], ["O", "2i", 0.1459, 0.8323, 0.8194], ["O", "2i", 0.1517, 0.3217, 0.6198], ["O", "2i", 0.2071, 0.5634, 0.3162], ["O", "2i", 0.2116, 0.5225, 0.8563], ["O", "2i", 0.4251, 0.7237, 0.6654], ["O", "2i", 0.4338, 0.194, 0.0669]], "relaxed_in": "r²SCAN", "starting_structure": "a guess, made by putting other elements into another crystal's structure, and relaxing or resizing it with learned potentials"}, "ground_state": {"method": "r²SCAN", "program": "dft", "energy_above_hull_meV_per_atom": 0, "magnetic_order": "none"}, "run_times": {"this_property": ["HSE06 single point (20 atoms, 12 k-points): 12 s on 16 vCPUs (AMD EPYC).", "HSE06 DFPT permittivity and Born charges with their ground state (20 atoms, 12 k-points, further k-points of its own for the field's response): 66 s on 16 vCPUs (AMD EPYC).", "Together these used 21 vCPU-minutes."]}}